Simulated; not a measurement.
{"material": "In₀.₅₆₂₅Al₀.₄₃₇₅P/Ge on Ge(110)", "family": "junctions between semiconductors of different families", "design": {"substrate": "Ge", "face": "110", "first": "In0.5625Al0.4375P", "second": "Ge"}, "junction": "In₀.₅₆₂₅Al₀.₄₃₇₅P/Ge on Ge(110)", "substrate": "Ge", "face": "110", "method": "VASP 6.6.1. Each layer is strained to the substrate's lattice and relaxed in r²SCAN+rVV10. Its band edges are HSE06's, plus the shift that spin–orbit coupling gives the valence edge in r²SCAN. A superlattice of the two, relaxed in r²SCAN, lines them up. An alloy's conduction edge is the centre of its lowest unfolded valley. In the first layer, high levels have a lower weight in that centre, which falls to nothing between 1.2 and 1.6 eV above the mean energy of the lower half of the valley's weight. In the first layer, the small cell gives only each valley's mean over its equivalent points, which is split as the same strain splits it in the parent crystals, by their HSE06 runs. A parent with no gap, or with no run under this sign of strain, takes a similar crystal's splitting. An alloy's valence edge comes from the centre of its cell's three top levels, split again by the standard three-band formula, with its parents' calculated splitting under this strain and the cell's own strength of spin–orbit coupling.", "check_against_measurements": {"summary": "Against 14 measured junctions between families, the barrier for holes missed by 0.38 eV on average and by up to 0.75. Ten have germanium or its tin alloy as one side, six of them from one laboratory, and all ten steps came out too large in size. Only two join a III–V to a II–VI, and both came out about 0.2 eV too small. The other two, with silicon and copper chloride, came out 0.6 eV too small, and silicon-rich layers were left out of these rules after that was seen. Ten were measured on (001), where the offset depends on the interface's make-up, and all were calculated on (110). Barriers for electrons missed by 0.34 on average, their changes were no better than predicting none, and the gaps weren't scored.", "properties": {"barrier for holes": {"bar": "missed, with values 0.38 eV off on average against a bar of 0.34, though its error in a change is 0.17 where predicting no change has 0.49", "least_change_taken_as_resolved": "0.65 eV"}}, "failed": {"barrier for electrons": "an error in a change of 0.34 eV, against a bar of 0.17 and 0.33 for predicting no change"}}, "limits": "The atoms are at rest and the interfaces abrupt. Each layer is taken as coherent and uniform, whether or not it could be grown so. This method's gaps are mostly too small, by up to about 0.3 eV in cubic III–V compounds, 0.5 in cubic II–VI ones and 0.9 in ZnO, so it can close a narrow gap that is really open. Real interfaces between families mix and dope each other, which is left out. Against the centre of the top levels in cells of 256 atoms, in r²SCAN without spin–orbit coupling, an alloy's valence edge was mostly within 0.04 eV, but up to 0.12 too low in alloys of very unlike anions, whose highest, partly localised level lay up to 0.18 above it. The small cell also mixes the valleys, so the conduction edge can lie 0.3 eV or more above the cell's lowest level, and is then uncertain by about 0.1. The check against measurements was made without the lower weight of high levels or the parents' splitting of the valleys, so it doesn't test those steps.", "definition": "A barrier is the step in energy that a carrier meets in passing from the first layer into the second, as the mean of the superlattice's two interfaces. For electrons it is the second layer's conduction edge less the first's, and for holes the first layer's valence edge less the second's.", "barriers_eV": {"HSE06": {"electrons": -0.199, "holes": -1.169}, "HSE06 with spin–orbit coupling": {"electrons": -0.199, "holes": -1.249}}, "alignment_as_calculated": "of type I, with both carriers in the second layer, though its smaller barrier is near enough to zero for the method's error to change the type", "first_layer": {"material": "In0.5625Al0.4375P", "cell": "one special quasirandom structure of 32 atoms", "unstrained_a_by_Vegards_law_A": 5.701, "mean_strain_in_plane_percent": -0.89, "strain_along_growth_axis_percent": 0.34, "mean_tensile_stress_in_plane_GPa": -1.2, "mean_bond_lengths_A": {"Al–P": 2.373, "In–P": 2.527}, "band_gap_eV": {"HSE06": 2.18, "HSE06 with spin–orbit coupling": 2.164}, "HSE06_valleys_above_conduction_edge_eV": {"X": [0.07, 0.07, 0.0], "Δ": [0.17, 0.17, 0.11], "Γ": [0.3], "L": [0.59, 0.59, 0.45, 0.45]}, "splitting_of_top_two_valence_bands_from_its_parents_under_this_strain_eV": 0.046, "small_cells_own_highest_level_above_the_valence_edge_eV": 0.007, "structure_before_relaxing": {"cell_A": [[7.99, 0.0, 0.0], [0.0, 11.3, 0.0], [0.0, 0.0, 8.106]], "symbols": ["In", "P", "In", "P", "In", "P", "Al", "P", "In", "P", "In", "P", "In", "P", "In", "P", "In", "P", "Al", "P", "Al", "P", "Al", "P", "Al", "P", "In", "P", "Al", "P", "Al", "P"], "positions_A": [[0.0, 0.0, 1.013], [0.0, 1.412, 3.04], [1.998, 2.825, 3.04], [1.998, 4.238, 1.013], [0.0, 0.0, 5.066], [0.0, 1.412, 7.093], [1.998, 2.825, 7.093], [1.998, 4.238, 5.066], [0.0, 5.65, 1.013], [0.0, 7.062, 3.04], [1.998, 8.475, 3.04], [1.998, 9.888, 1.013], [0.0, 5.65, 5.066], [0.0, 7.062, 7.093], [1.998, 8.475, 7.093], [1.998, 9.888, 5.066], [3.995, 0.0, 1.013], [3.995, 1.412, 3.04], [5.993, 2.825, 3.04], [5.993, 4.238, 1.013], [3.995, 0.0, 5.066], [3.995, 1.412, 7.093], [5.993, 2.825, 7.093], [5.993, 4.238, 5.066], [3.995, 5.65, 1.013], [3.995, 7.062, 3.04], [5.993, 8.475, 3.04], [5.993, 9.888, 1.013], [3.995, 5.65, 5.066], [3.995, 7.062, 7.093], [5.993, 8.475, 7.093], [5.993, 9.888, 5.066]]}, "structure_after_relaxing": {"cell_A": [[7.99, 0.0, 0.0], [0.0, 11.3, 0.0], [0.0, 0.0, 8.09]], "symbols": ["In", "P", "In", "P", "In", "P", "Al", "P", "In", "P", "In", "P", "In", "P", "In", "P", "In", "P", "Al", "P", "Al", "P", "Al", "P", "Al", "P", "In", "P", "Al", "P", "Al", "P"], "positions_A": [[-0.042, 0.067, 0.974], [-0.105, 1.527, 3.033], [2.051, 2.861, 3.05], [2.104, 4.23, 0.9], [-0.038, 0.062, 5.092], [-0.0, 1.64, 7.076], [2.046, 2.861, 7.063], [2.095, 4.258, 5.169], [-0.038, 5.597, 0.971], [0.003, 7.029, 3.04], [2.06, 8.453, 3.057], [2.003, 9.911, 1.014], [-0.037, 5.602, 5.091], [-0.102, 7.146, 7.067], [2.058, 8.454, 7.06], [2.103, 9.998, 5.058], [4.028, 0.067, 0.977], [4.109, 1.384, 3.135], [5.944, 2.849, 3.05], [5.877, 4.116, 1.01], [4.027, 0.049, 5.09], [3.996, 1.498, 6.975], [5.945, 2.856, 7.062], [5.891, 4.143, 5.056], [4.028, 5.594, 0.98], [3.999, 6.825, 3.035], [5.936, 8.456, 3.055], [5.977, 9.794, 0.903], [4.03, 5.599, 5.087], [4.112, 6.941, 7.078], [5.943, 8.451, 7.064], [5.879, 9.882, 5.172]]}}, "second_layer": {"material": "Ge", "cell": "four atoms", "unstrained_a_by_Vegards_law_A": 5.65, "mean_strain_in_plane_percent": 0.0, "strain_along_growth_axis_percent": -0.0, "mean_tensile_stress_in_plane_GPa": -0.1, "mean_bond_lengths_A": {"Ge–Ge": 2.447}, "band_gap_eV": {"HSE06": 0.812, "HSE06 with spin–orbit coupling": 0.716}, "HSE06_valleys_above_conduction_edge_eV": {"L": [-0.0, -0.0, 0.0, 0.0], "Γ": [0.09], "Δ": [0.24, 0.24, 0.24], "X": [0.44, 0.44, 0.44]}, "r2SCAN_splitting_of_top_two_valence_bands_eV": 0.0, "structure_before_relaxing": {"cell_A": [[3.995, 0.0, 0.0], [0.0, 5.65, 0.0], [0.0, 0.0, 3.995]], "symbols": ["Ge", "Ge", "Ge", "Ge"], "positions_A": [[0.0, 0.0, 0.999], [0.0, 1.412, 2.996], [1.998, 2.825, 2.996], [1.998, 4.238, 0.999]]}, "structure_after_relaxing": {"cell_A": [[3.995, 0.0, 0.0], [0.0, 5.65, 0.0], [0.0, 0.0, 3.995]], "symbols": ["Ge", "Ge", "Ge", "Ge"], "positions_A": [[0.0, 0.0, 0.999], [0.0, 1.412, 2.996], [1.998, 2.825, 2.996], [1.998, 4.238, 0.999]]}}, "superlattice_before_relaxing": {"cell_A": [[7.99, 0.0, 0.0], [0.0, 11.3, 0.0], [0.0, 0.0, 32.161]], "symbols": ["In", "P", "In", "P", "In", "P", "Al", "P", "In", "P", "In", "P", "In", "P", "In", "P", "In", "P", "Al", "P", "Al", "P", "Al", "P", "Al", "P", "In", "P", "Al", "P", "Al", "P", "In", "P", "In", "P", "In", "P", "Al", "P", "In", "P", "In", "P", "In", "P", "In", "P", "In", "P", "Al", "P", "Al", "P", "Al", "P", "Al", "P", "In", "P", "Al", "P", "Al", "P", "Ge", "Ge", "Ge", "Ge", "Ge", "Ge", "Ge", "Ge", "Ge", "Ge", "Ge", "Ge", "Ge", "Ge", "Ge", "Ge", "Ge", "Ge", "Ge", "Ge", "Ge", "Ge", "Ge", "Ge", "Ge", "Ge", "Ge", "Ge", "Ge", "Ge", "Ge", "Ge", "Ge", "Ge", "Ge", "Ge", "Ge", "Ge", "Ge", "Ge", "Ge", "Ge", "Ge", "Ge", "Ge", "Ge", "Ge", "Ge", "Ge", "Ge", "Ge", "Ge", "Ge", "Ge", "Ge", "Ge", "Ge", "Ge", "Ge", "Ge", "Ge", "Ge", "Ge", "Ge"], "positions_A": [[7.949, 0.067, 0.974], [7.885, 1.527, 3.033], [2.051, 2.861, 3.05], [2.104, 4.23, 0.9], [7.952, 0.062, 5.092], [7.99, 1.64, 7.076], [2.046, 2.861, 7.063], [2.095, 4.258, 5.169], [7.952, 5.597, 0.971], [0.003, 7.029, 3.04], [2.06, 8.453, 3.057], [2.003, 9.911, 1.014], [7.953, 5.602, 5.091], [7.888, 7.146, 7.067], [2.058, 8.454, 7.06], [2.103, 9.998, 5.058], [4.028, 0.067, 0.977], [4.109, 1.384, 3.135], [5.944, 2.849, 3.05], [5.877, 4.116, 1.01], [4.027, 0.049, 5.09], [3.996, 1.498, 6.975], [5.945, 2.856, 7.062], [5.891, 4.143, 5.056], [4.028, 5.594, 0.98], [3.999, 6.825, 3.035], [5.936, 8.456, 3.055], [5.977, 9.794, 0.903], [4.03, 5.599, 5.087], [4.112, 6.941, 7.078], [5.943, 8.451, 7.064], [5.879, 9.882, 5.172], [7.949, 0.067, 9.064], [7.885, 1.527, 11.124], [2.051, 2.861, 11.14], [2.104, 4.23, 8.99], [7.952, 0.062, 13.182], [7.99, 1.64, 15.167], [2.046, 2.861, 15.153], [2.095, 4.258, 13.26], [7.952, 5.597, 9.062], [0.003, 7.029, 11.13], [2.06, 8.453, 11.147], [2.003, 9.911, 9.105], [7.953, 5.602, 13.181], [7.888, 7.146, 15.157], [2.058, 8.454, 15.15], [2.103, 9.998, 13.148], [4.028, 0.067, 9.067], [4.109, 1.384, 11.226], [5.944, 2.849, 11.14], [5.877, 4.116, 9.1], [4.027, 0.049, 13.18], [3.996, 1.498, 15.065], [5.945, 2.856, 15.152], [5.891, 4.143, 13.146], [4.028, 5.594, 9.07], [3.999, 6.825, 11.125], [5.936, 8.456, 11.146], [5.977, 9.794, 8.994], [4.03, 5.599, 13.177], [4.112, 6.941, 15.168], [5.943, 8.451, 15.154], [5.879, 9.882, 13.262], [7.99, 0.0, 17.179], [7.99, 1.412, 19.177], [1.998, 2.825, 19.177], [1.998, 4.238, 17.179], [7.99, 0.0, 21.174], [7.99, 1.412, 23.172], [1.998, 2.825, 23.172], [1.998, 4.238, 21.174], [7.99, 0.0, 25.17], [7.99, 1.412, 27.167], [1.998, 2.825, 27.167], [1.998, 4.238, 25.17], [7.99, 0.0, 29.165], [7.99, 1.412, 31.162], [1.998, 2.825, 31.162], [1.998, 4.238, 29.165], [7.99, 5.65, 17.179], [7.99, 7.062, 19.177], [1.998, 8.475, 19.177], [1.998, 9.888, 17.179], [7.99, 5.65, 21.174], [7.99, 7.062, 23.172], [1.998, 8.475, 23.172], [1.998, 9.888, 21.174], [7.99, 5.65, 25.17], [7.99, 7.062, 27.167], [1.998, 8.475, 27.167], [1.998, 9.888, 25.17], [7.99, 5.65, 29.165], [7.99, 7.062, 31.162], [1.998, 8.475, 31.162], [1.998, 9.888, 29.165], [3.995, 0.0, 17.179], [3.995, 1.412, 19.177], [5.993, 2.825, 19.177], [5.993, 4.238, 17.179], [3.995, 0.0, 21.174], [3.995, 1.412, 23.172], [5.993, 2.825, 23.172], [5.993, 4.238, 21.174], [3.995, 0.0, 25.17], [3.995, 1.412, 27.167], [5.993, 2.825, 27.167], [5.993, 4.238, 25.17], [3.995, 0.0, 29.165], [3.995, 1.412, 31.162], [5.993, 2.825, 31.162], [5.993, 4.238, 29.165], [3.995, 5.65, 17.179], [3.995, 7.062, 19.177], [5.993, 8.475, 19.177], [5.993, 9.888, 17.179], [3.995, 5.65, 21.174], [3.995, 7.062, 23.172], [5.993, 8.475, 23.172], [5.993, 9.888, 21.174], [3.995, 5.65, 25.17], [3.995, 7.062, 27.167], [5.993, 8.475, 27.167], [5.993, 9.888, 25.17], [3.995, 5.65, 29.165], [3.995, 7.062, 31.162], [5.993, 8.475, 31.162], [5.993, 9.888, 29.165]]}, "superlattice_after_relaxing": {"cell_A": [[7.99, 0.0, 0.0], [0.0, 11.3, 0.0], [0.0, 0.0, 32.161]], "symbols": ["In", "P", "In", "P", "In", "P", "Al", "P", "In", "P", "In", "P", "In", "P", "In", "P", "In", "P", "Al", "P", "Al", "P", "Al", "P", "Al", "P", "In", "P", "Al", "P", "Al", "P", "In", "P", "In", "P", "In", "P", "Al", "P", "In", "P", "In", "P", "In", "P", "In", "P", "In", "P", "Al", "P", "Al", "P", "Al", "P", "Al", "P", "In", "P", "Al", "P", "Al", "P", "Ge", "Ge", "Ge", "Ge", "Ge", "Ge", "Ge", "Ge", "Ge", "Ge", "Ge", "Ge", "Ge", "Ge", "Ge", "Ge", "Ge", "Ge", "Ge", "Ge", "Ge", "Ge", "Ge", "Ge", "Ge", "Ge", "Ge", "Ge", "Ge", "Ge", "Ge", "Ge", "Ge", "Ge", "Ge", "Ge", "Ge", "Ge", "Ge", "Ge", "Ge", "Ge", "Ge", "Ge", "Ge", "Ge", "Ge", "Ge", "Ge", "Ge", "Ge", "Ge", "Ge", "Ge", "Ge", "Ge", "Ge", "Ge", "Ge", "Ge", "Ge", "Ge", "Ge", "Ge"], "positions_A": [[7.973, -0.041, 0.98], [7.891, 1.38, 3.07], [2.053, 2.708, 3.076], [2.087, 4.151, 0.96], [7.95, -0.08, 5.127], [7.99, 1.493, 7.114], [2.043, 2.715, 7.087], [2.095, 4.11, 5.197], [7.96, 5.565, 0.974], [0.004, 6.898, 3.104], [2.061, 8.309, 3.045], [2.005, 9.743, 0.963], [7.953, 5.453, 5.139], [7.888, 7.004, 7.111], [2.057, 8.315, 7.051], [2.103, 9.864, 5.047], [4.011, -0.03, 0.985], [4.108, 1.232, 3.181], [5.947, 2.694, 3.074], [5.895, 4.063, 1.082], [4.025, -0.087, 5.135], [3.994, 1.354, 7.022], [5.947, 2.707, 7.081], [5.891, 3.993, 5.08], [4.015, 5.517, 1.061], [3.996, 6.687, 3.127], [5.935, 8.31, 3.089], [5.985, 9.71, 0.969], [4.029, 5.446, 5.151], [4.113, 6.805, 7.116], [5.945, 8.311, 7.085], [5.876, 9.746, 5.199], [7.95, -0.078, 9.102], [7.886, 1.395, 11.156], [2.051, 2.724, 11.143], [2.103, 4.093, 9.003], [7.956, -0.081, 13.209], [7.989, 1.459, 15.242], [2.034, 2.732, 15.181], [2.095, 4.1, 13.271], [7.953, 5.46, 9.112], [0.003, 6.878, 11.195], [2.059, 8.306, 11.142], [2.002, 9.764, 9.103], [7.955, 5.458, 13.262], [7.901, 7.032, 15.24], [2.045, 8.424, 15.191], [2.101, 9.87, 13.12], [4.024, -0.076, 9.115], [4.112, 1.253, 11.272], [5.946, 2.712, 11.13], [5.878, 3.979, 9.104], [4.026, -0.092, 13.224], [3.997, 1.344, 15.157], [5.958, 2.734, 15.137], [5.892, 3.994, 13.128], [4.026, 5.451, 9.092], [3.998, 6.679, 11.139], [5.938, 8.307, 11.145], [5.976, 9.656, 9.009], [4.026, 5.448, 13.182], [4.092, 6.901, 15.095], [5.953, 8.38, 15.165], [5.886, 9.748, 13.241], [7.962, 0.104, 17.184], [7.983, 1.564, 19.153], [1.993, 2.985, 19.15], [2.002, 4.302, 17.092], [7.992, 0.138, 21.142], [7.99, 1.56, 23.133], [2.0, 2.972, 23.153], [1.996, 4.381, 21.154], [7.989, 0.146, 25.127], [7.991, 1.545, 27.128], [1.996, 2.964, 27.157], [1.997, 4.38, 25.157], [7.993, 0.147, 29.131], [7.993, 1.558, 31.115], [2.015, 2.941, 31.104], [2.002, 4.406, 29.141], [7.971, 5.705, 17.182], [7.985, 7.201, 19.133], [1.993, 8.623, 19.182], [2.002, 10.037, 17.205], [7.992, 5.798, 21.137], [7.99, 7.208, 23.134], [2.0, 8.616, 23.178], [1.998, 10.02, 21.182], [7.989, 5.792, 25.124], [7.99, 7.212, 27.108], [1.996, 8.624, 27.166], [1.999, 10.037, 25.166], [7.992, 5.805, 29.092], [7.985, 7.163, 31.098], [2.025, 8.519, 31.13], [2.005, 10.026, 29.18], [4.018, 0.107, 17.183], [4.001, 1.581, 19.141], [5.996, 2.985, 19.167], [5.986, 4.268, 17.092], [3.993, 0.139, 21.124], [3.995, 1.556, 23.122], [5.99, 2.973, 23.159], [5.993, 4.392, 21.162], [3.997, 0.147, 25.12], [3.995, 1.555, 27.114], [5.995, 2.963, 27.181], [5.993, 4.376, 25.171], [3.993, 0.146, 29.102], [3.996, 1.535, 31.092], [5.979, 2.938, 31.148], [5.99, 4.408, 29.174], [4.012, 5.705, 17.144], [4.0, 7.214, 19.102], [5.997, 8.632, 19.149], [5.981, 9.946, 17.091], [3.992, 5.799, 21.118], [3.995, 7.2, 23.135], [5.99, 8.617, 23.157], [5.992, 10.026, 21.157], [3.997, 5.793, 25.146], [3.996, 7.215, 27.145], [5.995, 8.626, 27.16], [5.991, 10.033, 25.154], [3.995, 5.815, 29.152], [4.005, 7.07, 31.25], [5.968, 8.523, 31.115], [5.986, 10.035, 29.171]]}, "run_times": ["r²SCAN+rVV10 relaxation of a strained layer in VASP, 2 runs (4 to 32 atoms): 65 to 1,240 s each on 16 vCPUs (AMD EPYC, Intel Xeon).", "r²SCAN and HSE06 levels of a strained layer in VASP, 2 runs (4 to 32 atoms): 246 to 1,148 s each on 16 vCPUs (AMD EPYC, Intel Xeon).", "r²SCAN levels of a strained layer, without and with spin–orbit coupling, in VASP, 2 runs (4 to 32 atoms): 62 to 565 s each on 16 vCPUs (AMD EPYC, Intel Xeon).", "r²SCAN relaxation of the superlattice in VASP (128 atoms): 1,932 s on 60 vCPUs (Intel Xeon)."]}